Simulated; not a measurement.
{"formula": "Mg15Mn", "space_group": "P-6m2", "property": "orbital make-up of the electronic states", "method": {"name": "r²SCAN, with Löwdin's projections of the states", "program": "our DFT code", "known_error": "In our tests on 61 crystals, our DFT code and VASP agreed within 0.05 eV on a centre and 1 point on a share nine times in ten, but another choice of orbitals often changes a share by 10 to 60% of itself, and typically moves a centre by 0.1 eV, or by 0.3 for an early metal's d and 0.7 for a metal's p."}, "notes": ["Our DFT code projects the states on free atoms' orbitals, made orthogonal by Löwdin's method, and our own script averages over energy, so counts and shares are approximate.", "A shell's centre is the mean energy of the middle 80% of its filled states, over all its element's atoms, and its marks are the means around their 10% and 90% points. Its count includes its share of the bonds, so a formally empty shell has one too.", "Energies are from the Fermi level, and states are counted down to −12 eV. A shell may have gaps between its marks, so its centre is a mean and needn't be a level. Weight in a distant band can pull a mark far out, and the centre too.", "Densities of states are of both spins, and are converged to about 5%, except beside narrow peaks and in dips. Those at the Fermi level are averaged over about 0.1 eV, so beside a steep edge they take in its tail.", "The remaining notes are on the crystal's structure and ground state.", "r²SCAN can give a metal moments that are too large, or that the real one lacks, and can choose the wrong order."], "caution": "Some of these results are doubtful; see the notes after them.", "values": {"filled_shells": {"Mn 3d": {"electrons_per_atom": 5.6, "centre_eV": -3.57, "lower_mark_eV": -4.0, "upper_mark_eV": -1.6}}, "states_at_the_fermi_level_per_eV_per_atom": 0.38, "mean_states_per_eV_per_atom_in_ranges_from_the_fermi_level": {"−1.5 to 0 eV": 0.39, "−0.3 to 0 eV": 0.37, "0 to 0.3 eV": 0.4, "0 to 1.5 eV": 0.48}, "shares_at_the_fermi_level_percent": {"Mn 3d": 12, "the rest": 88}, "states_at_the_fermi_level_per_eV_per_atom_of_its_element": {"Mn 3d": 0.75}}, "structure": {"cell": {"a": 6.319, "c": 10.179}, "sites": [["Mg", "1a", 0, 0, 0], ["Mg", "2h", "1/3", "2/3", 0.2489], ["Mg", "3j", 0.5007, 0.4993, 0], ["Mg", "3k", 0.4997, 0.5003, 0.5], ["Mg", "6n", 0.8358, 0.1642, 0.2555], ["Mn", "1b", 0, 0, 0.5]], "relaxed_in": "r²SCAN", "starting_structure": "a calculated one from the Alexandria database"}, "ground_state": {"method": "r²SCAN", "program": "our DFT code", "energy_above_hull_meV_per_atom": 22, "magnetic_order": "ferromagnetic"}, "notes_on_the_results": {"notes": ["Within 1.5 eV of the Fermi level the density of states, per eV and atom and averaged over about 0.1 eV, is highest (0.54) at +1.15 eV. Within 1.5 eV of the Fermi level it is lowest (0.35) at −0.30 eV.", "The rest of the states lies in shells that aren't named, such as most elements' outer s, or in no orbital, as between the atoms. At the Fermi level it is so large that the named shells are a poor description. Most metals' empty p shells aren't projected on, so their neighbours' counts and shares take in part of that weight."]}, "run_times": {"this_property": ["Our DFT code, r²SCAN single point with density of states, 2 runs (16 atoms, 1,008-point k-mesh for the density of states, spin-polarised): 79 s (196 k-points) and 1.7 min (600 k-points) on 16 vCPUs (AMD EPYC)."]}}